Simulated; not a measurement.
{"formula": "Ag2CdSiSe3S", "space_group": "Cm", "property": "point defect", "of": {"defect": "Ag vacancy"}, "method": {"name": "HSE06 supercell at one k-point, with the atoms held where r²SCAN+rVV10 left them after a search in PBEsol, and corrected for its size", "program": "VASP 6.6.1, with our DFT code for the band gap and the permittivities, and pydefect 0.10.1 for the correction", "known_error": "This sort of defect wasn't checked systematically, but donors' levels deeper than 0.1 eV were 0.3 eV from measured ones on average, and anion vacancies' 0.5 eV."}, "notes": ["Charges from +1 to −1 were calculated, in a supercell of 48 atoms whose images lie 10.8 Å apart. There, at one mean-value k-point, away from Γ, VASP relaxed six defect structures with PBEsol, and then, with r²SCAN+rVV10, the best at each charge that the defect held. A relaxation stops, often at its first step in the second functional, once it is predicted to gain under 4 meV more in the first or 8 meV in the second, and that gain is counted. One that runs out of steps may have up to 50 meV left. The size correction (after Kumagai and Oba) uses a static permittivity of 8.9 to 10.6 by axis.", "A shallow level's depth isn't the hybrid's own, since the model takes its mass and permittivity from the study in r²SCAN.", "The remaining notes are on the crystal's structure and ground state.", "r²SCAN+rVV10 puts Cu's and Ag's filled d levels too high, so such a compound's gap is typically 0.6 to 1.1 eV too narrow, and can close."], "caution": "Some of these results are doubtful; see the notes after them.", "values": {"host_band_gap_eV": 1.52, "stable_charges": [0, -1], "transition_levels": [{"charges": "0/-1", "above_valence_band_eV": 0.11, "below_conduction_band_eV": 1.41, "kind": "shallow acceptor"}]}, "structure": {"cell": {"a": 8.05, "b": 8.149, "c": 7.134, "beta": 123.69}, "sites": [["Ag", "4b", 0, 0.2303, 0], ["Cd", "2a", 0.5122, 0, 0.4839], ["Si", "2a", 1.0114, 0, 0.4836], ["Se", "2a", 0.6703, 0, 0.2408], ["Se", "4b", 0.1157, 0.2221, 0.7178], ["S", "2a", 0.1257, 0, 0.2758]], "relaxed_in": "r²SCAN+rVV10", "starting_structure": "a calculated one from the Open Quantum Materials Database"}, "ground_state": {"method": "r²SCAN+rVV10", "program": "our DFT code", "energy_above_hull_meV_per_atom": 43, "magnetic_order": "none"}, "notes_on_the_results": {"notes": ["VASP then ran HSE06 on two of the defect's structures and on the perfect cell, with the atoms held. Those are the states that were stable in r²SCAN or might become so, and the hybrid hasn't tested any other charge. The valence-band top is the perfect cell's highest level, moved by r²SCAN's step from its k-point to the true top, and the gap of 1.5 eV is HSE06's by our DFT code.", "As the Fermi level rises through the gap, the defect's charge goes from 0 to −1. (0/−1) is shallow: no deeper state of its hole was found, and a hydrogen-like model with a calculated band mass of 0.76 free-electron masses binds it by roughly 0.11 eV. No positive state was found to be stable in the gap.", "Counting from the valence-band top, the study from r²SCAN+rVV10's energies, in the same gap, has (0/−1) shallow, about 0.11 eV from the valence-band top by a hydrogen-like model.", "At a charge of −1, its nearest S (at first 2.49 Å away) moves about 0.2 Å inwards, and its 3 nearest Se (at first 2.62 to 2.65 Å away) move about 0.25 Å inwards.", "In HSE06 some of the charge is in a band at a charge of 0, so that state is left out.", "These further numbers aren't settled. A state at a charge of 0 isn't counted, since some of the charge is in a band. If it is counted, then by HSE06's own states, at 0 and −1, (0/−1) lies 0.10 eV above the valence-band top. The energy of so spread a hole depends on the cell. At its one k-point, the perfect crystal's highest filled level lies 0.16 eV below the valence-band top, and the hole gains up to 0.11 eV by exchange with itself."]}, "run_times": {"this_property": ["Our DFT code, r²SCAN single point, 2 runs (8 atoms): 14 s (60 k-points) and 16 s (200 k-points) on 4 vCPUs.", "Our DFT code, r²SCAN single point with band energies, 3 runs (8 atoms): from 15 s (128 k-points, bands at 10 k-points) to 46 s (128 k-points, bands at 173 k-points) on 4 vCPUs, summing to 81 s.", "Our DFT code, HSE06 single point with band energies (8 atoms, 75 k-points, bands at 2 k-points): 1.7 min on 16 vCPUs (AMD EPYC).", "Our DFT code, r²SCAN DFPT Γ-point phonons, permittivity and Born charges with their ground state (8 atoms, 128 k-points, 432-point k-mesh for the density and further k-points of its own for the field's response): 2.0 min on 16 vCPUs (AMD EPYC).", "pydefect, finite-size charge corrections, 6 runs: 2 to 3 s each on 4 vCPUs (AMD EPYC), summing to 17 s.", "Its runs, timed or not, include those on the perfect crystal, and the semilocal search for the defect's structures."]}}